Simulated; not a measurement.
{"formula": "C3H6KO7P", "space_group": "P2_12_12_1", "property": "surface energy and band edges", "of": {"face": "(0 0 1)", "termination": "H, with half a plane of H at 0.26 Å, O (out of CO) at 0.42 Å, H at 0.95 Å, C (out of CO) at 1.18 Å, half a plane of H at 1.27 Å and CP at 1.94 Å beneath it as cut"}, "method": {"name": "r²SCAN+rVV10 on a slab, with HSE06 for the band edges that are marked so", "program": "dft", "known_error": "In our tests on ten faces, ionisation energies were on average 0.4 eV off in HSE06 and 0.8 in r²SCAN, and up to 1.1 and 1.7 too low (MgO), and seven faces' affinities 0.3 and 0.4 eV off on average, and up to 0.9 and 1.2; the surface energy is untested."}, "notes": ["The cut isn't flat, but goes round some atoms.", "The slab is bare and stoichiometric. A learned potential (PET-OMat) chose its cut and starting positions, from which r²SCAN+rVV10 relaxed it, with its middle held. A reconstruction may have been missed.", "The remaining notes are on the crystal's structure and ground state.", "The gap in r²SCAN+rVV10 is typically 20 to 30% too narrow, by our tests."], "structure": {"cell": {"a": 7.17, "b": 7.425, "c": 14.395}, "sites": [["K", "4a", 0.1004, 0.0029, 0.1837], ["H", "4a", 0.0652, 0.7125, 0.7018], ["H", "4a", 0.06, 0.5209, 0.9875], ["H", "4a", 0.1033, 0.0937, 0.3818], ["H", "4a", 0.1303, 0.7781, 0.5533], ["H", "4a", 0.1449, 0.8371, 0.9648], ["H", "4a", 0.2148, 0.4306, 0.5349], ["C", "4a", 0.0755, 0.7171, 0.8355], ["C", "4a", 0.2061, 0.7348, 0.9189], ["C", "4a", 0.2032, 0.5583, 0.9713], ["P", "4a", 0.2345, 0.2185, 0.9177], ["O", "4a", 0.0308, 0.1911, 0.8938], ["O", "4a", 0.0903, 0.1865, 0.6544], ["O", "4a", 0.1082, 0.2243, 0.395], ["O", "4a", 0.1266, 0.8753, 0.3573], ["O", "4a", 0.1581, 0.7332, 0.7542], ["O", "4a", 0.2114, 0.5733, 0.411], ["O", "4a", 0.2471, 0.831, 0.5238]], "relaxed_in": "r²SCAN+rVV10", "starting_structure": "a measured one from the Crystallography Open Database", "slab": {"atoms": 144, "thickness_A": 28.8, "surface_cell": {"a": 7.17, "b": 7.42, "gamma": 90.0}}}, "values": {"surface_energy_J_per_m2": 0.29, "ionisation_energy_eV": 6.06, "electron_affinity_eV": 0.74, "ionisation_energy_hse06_eV": 6.92, "electron_affinity_hse06_eV": 0.21, "gap_at_face_eV": 5.32, "tensile_surface_stress_averaged_over_directions_N_per_m": 0.2, "outer_atoms_move_out_from_slab_middle_A": {"H": -0.23}}, "ground_state": {"method": "r²SCAN+rVV10", "program": "dft", "energy_above_hull_meV_per_atom": 125, "magnetic_order": "none"}, "notes_on_the_results": {"notes": ["The cut breaks 3.8 K–O (2.83 Å) bonds per nm², besides 3.8 H···O (1.53 Å) hydrogen bonds, for the two new faces together."]}, "run_times": {"this_property": ["The learned potential PET-OMat, first guess at the structure, which DFT may not use (72 atoms): 42 s on 4 vCPUs (AMD EPYC).", "The learned potential PET-OMat, screening and relaxations of candidate slabs, 6 runs: from 8 s (at most 128 atoms) to 25 min (at most 200 atoms, 5 faces) on 16 vCPUs (AMD EPYC), summing to 51 min.", "r²SCAN+rVV10 relaxation in a fixed cell, 6 runs (cell with vacuum): from 42 s (72 atoms, 9 k-points, 10 steps) to 3.2 min (216 atoms, 6 k-points, 11 steps) on 16 vCPUs, summing to 11 min.", "r²SCAN+rVV10 single point, 12 runs: from 13 s (72 atoms, 18 k-points) to 4.0 min (216 atoms, 6 k-points, cell with vacuum) on 16 vCPUs, summing to 14 min.", "r²SCAN+rVV10 single point with band energies, 4 runs: from 6 s (72 atoms, 8 k-points, bands at 1 k-point) to 2.5 min (216 atoms, 6 k-points, bands at 14 k-points, cell with vacuum) on 16 vCPUs, summing to 7.1 min.", "HSE06 single point with band energies (72 atoms, 8 k-points, bands at 1 k-point): 73 s on 32 vCPUs (Intel Xeon).", "HSE06 single point, 3 runs (cell with vacuum): from 2.0 min (72 atoms, 4 k-points) to 5.7 min (144 atoms, 2 k-points) on 16 vCPUs (Intel Xeon), summing to 12 min.", "Together these used 26 vCPU-hours.", "These runs were for 3 cuts of its faces together."]}}